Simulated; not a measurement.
{"formula": "LaZn3As3", "space_group": "R-3", "property": "spin–orbit splittings at the band edges", "method": {"name": "r²SCAN with spin–orbit coupling", "program": "dft", "known_error": "In our tests on 11 semiconductors with no atom heavier than tellurium, r²SCAN's split-off energies were typically 5% under the measured ones (in Carrier and Wei, arXiv:cond-mat/0403409), while its gaps are usually too narrow, and its spin splittings have had only one test against measurement (Sakano et al., arXiv:1205.3005)."}, "notes": ["The bands, and so the gap, were made self-consistent with spin–orbit coupling, with no atom moved.", "The crystal has an inversion, which with time reversal keeps every level twofold, so no band's spins are split.", "Coordinates of k are in the reciprocal axes of the conventional cell."], "values": {"r²SCAN_gap_without_the_coupling_eV": 0.97, "r²SCAN_gap_with_the_coupling_eV": 0.89, "valence_top_at": "Γ", "conduction_bottom_at": "zone-boundary point k = (0.5, 0, 0.5)", "valence_split_off_energy_eV": 0.25, "valence_spin_splitting_meV": 0, "valence_spin_splitting_coefficient_α_eV_Å": 0, "conduction_spin_splitting_meV": 0, "conduction_spin_splitting_coefficient_α_eV_Å": 0}, "structure": {"cell": {"a": 7.203, "c": 21.233}, "sites": [["La", "6c", 0, 0, 0.1663], ["Zn", "18f", 0.0019, 0.3317, 0.9566], ["As", "18f", 0.0029, 0.3371, 0.079]], "relaxed_in": "r²SCAN", "starting_structure": "a guess, made by putting other elements into another crystal's structure, and relaxing or resizing it with learned potentials"}, "ground_state": {"method": "r²SCAN", "program": "dft", "energy_above_hull_meV_per_atom": 0, "magnetic_order": "none"}, "notes_on_the_results": {"notes": ["Without the coupling, the valence edge at Γ has three levels within 128 meV. With it, the second pair of levels there lies 74 meV lower than the first, and the third 311 meV lower. That fits one threefold level which the crystal field has split, with a split-off energy of 250 meV, though the levels' orbitals weren't examined.", "Without the coupling, the conduction edge isn't a threefold level that lies clear of the other bands, so it gets no split-off energy.", "The remaining notes are on the crystal's structure and ground state.", "At its size, the gap in r²SCAN is typically 20 to 40% too narrow, by our tests, and can be under half the real one."]}, "run_times": {"this_property": ["r²SCAN+SOC single point with band energies (14 atoms, 50 k-points, with a search for the band edges over many further k-points): 20 s on 16 vCPUs (AMD EPYC)."]}}